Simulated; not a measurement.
{"material": "amorphous SiO₂/largely crystalline HfO₂ with an oxide layer of 75% B and 25% Li", "family": "dipole layers between amorphous silica and largely crystalline hafnia", "design": {"dopant": "Li", "codopant": "B", "share": 75}, "added_cations_1e14_per_cm2": {"B": 5.44, "Li": 1.81}, "method": "Learned potentials made this structure. NEP89 quenched the two films, and PET-MAD relaxed them, and then, with every mass set to 25 u, melted the middle of the stack at 5000 K, held it at 3200 K for 4.5 ps, cooled it to 1400 K in 9 ps and then to 100 K, and relaxed it. r²SCAN at 500 eV (PAW, Γ point, dipole correction) then relaxed it for up to 12 steps, towards 0.12 eV/Å. Atoms tagged 0 stayed where the potentials put them, and those tagged 2 moved as one body. The undoped stacks' and crystalline oxides' values were calculated beforehand in the DFT code, with the same PAW files. A threshold shift is the vacuum step of a blank, which is the same stack with a layer of HfO₂, less this stack's.", "check_against_measurements": "This method missed its check: for six elements, differences between mean shifts were 0.32 V off, where 0.25 was allowed and predicting no change gives 0.44. That supports a large change's direction, and not its size. The other quantities are unchecked. No measured shift was compared for B. No measured shift was compared for Li.", "limits": "There is no silicon channel, gate metal or fixed charge, and the layer was put at the interface by hand. The potentials have no explicit long-range electrostatics. PET-MAD's energies favour large dipoles more than r²SCAN's do, so it probably exaggerates differences between layers. The slab's free faces can set its gap. The melt's height is fixed by an assumed volume for each oxide, which the added thickness mostly repeats.", "note": "This is one small glass. Its step scatters from glass to glass by 0.6 to 1.2 V, depending on the layer, so only the mean of many is a prediction. A state's shares are as the DFT code divides it among the atoms, and another division would give other shares.", "zero_of_the_shifts": "The blank only adds HfO₂ to HfO₂, which should shift nothing, yet its vacuum step lies 0.26 ± 0.05 V from that of the stack with no layer, for an unknown cause. So the zero of these shifts is unsure by about that much, and those from the blank were mostly more negative than the measured ones.", "threshold_shift_of_all_cells_V": {"mean": -0.619, "standard_error": 0.096, "cells": 128, "mean_from_the_stack_with_no_layer": -0.355}, "r2SCAN": {"vacuum_step_hafnia_less_silica_eV": -1.134, "slab_gap_eV": 4.045, "highest_filled_state_shares": {"O": 0.95, "Si": 0.0, "Hf": 0.03, "B": 0.02, "Li": 0.0}, "lowest_empty_state_shares": {"O": 0.39, "Si": 0.0, "Hf": 0.6, "B": 0.01, "Li": 0.0}, "threshold_shift_V": 0.68, "largest_force_left_eV_per_angstrom": 0.04, "dopants": {"B": {"effective_coordination_number": 2.98, "oxygen_bond_angstrom": 1.371, "share_of_its_oxygens_on_Si": 0.12, "share_of_its_oxygens_on_Hf": 0.75}, "Li": {"effective_coordination_number": 3.75, "oxygen_bond_angstrom": 2.035, "share_of_its_oxygens_on_Si": 0.5, "share_of_its_oxygens_on_Hf": 0.75}}, "Si_O_Si_bridges": 45, "oxygens_on_one_Si": 7, "O_O_bonds": 0}, "structure_from_the_learned_potentials": {"cell_angstrom": [10.5, 10.5, 29.0], "elements": "O O Si Si Si O O O Si O O Si O O Si O Si O Si Si O O O O O Si O Si O O O O Si O Si Si O O Si O O O O Si O O O O O O Si O O Si O O O O O O Si O Si O Si Si O O O Si Si O O O O O O O Hf O O Hf O Hf O Hf Hf O Hf O Hf Hf O O Hf O O O Hf O O O O O O Hf O O Hf O O Hf O O Hf O Hf O Hf O Hf Hf Hf O Hf O Hf O O O Hf O O O O O O O O O Hf O O Hf O B Li B O O O O O O O B B O B O B Li", "tags": "111000111001100110111010000111100000001000100111101011110011111010111000221111211121221112211211222122211221112111112111122122111212121122111112111111111111111111", "positions_angstrom": [[5.692, 0.076, 11.477], [9.558, 0.788, 10.98], [0.996, 6.67, 11.187], [5.177, 0.056, 7.136], [10.236, 8.836, 7.522], [8.065, 0.122, 8.835], [3.172, 3.527, 12.567], [1.777, 0.179, 10.892], [5.759, 3.195, 15.458], [1.141, 4.42, 7.916], [4.697, 5.555, 5.956], [1.745, 3.645, 11.762], [5.532, 8.177, 12.108], [2.021, 5.082, 5.551], [1.091, 3.98, 6.349], [1.852, 7.998, 11.59], [5.328, 9.574, 12.881], [6.965, 6.523, 7.099], [9.08, 10.055, 9.99], [4.878, 4.868, 9.787], [1.124, 6.436, 9.589], [5.476, 10.496, 8.699], [8.201, 6.8, 9.498], [4.266, 1.364, 6.737], [8.49, 2.088, 7.106], [3.159, 6.142, 6.081], [2.283, 10.496, 5.766], [4.808, 0.044, 10.137], [1.46, 5.25, 11.82], [1.796, 2.815, 10.332], [5.322, 6.32, 10.333], [9.384, 10.019, 6.726], [2.674, 8.983, 6.279], [4.204, 9.258, 6.857], [2.622, 1.268, 6.749], [8.585, 3.684, 6.763], [8.774, 4.814, 7.943], [2.877, 6.382, 7.669], [2.362, 1.368, 9.894], [6.706, 0.15, 6.53], [2.934, 7.616, 5.398], [1.292, 8.655, 7.111], [0.271, 0.601, 13.392], [8.154, 0.487, 7.257], [1.854, 2.555, 6.171], [8.382, 8.948, 10.961], [3.258, 4.805, 9.627], [1.778, 10.445, 15.044], [5.275, 3.829, 11.021], [9.471, 7.399, 7.329], [4.729, 4.041, 12.587], [7.084, 4.106, 6.172], [7.433, 6.552, 11.928], [9.99, 1.57, 12.365], [8.599, 2.175, 13.033], [3.522, 9.732, 12.803], [10.009, 3.853, 5.916], [5.543, 4.683, 8.319], [3.783, 9.268, 10.239], [9.958, 6.926, 11.564], [8.499, 7.317, 10.993], [5.004, 5.636, 12.844], [2.659, 9.381, 11.405], [2.164, 1.002, 8.309], [5.815, 6.651, 11.851], [2.068, 5.464, 8.732], [0.398, 2.932, 12.319], [3.949, 1.425, 10.16], [6.152, 1.666, 15.802], [8.352, 6.4, 7.962], [6.032, 5.204, 6.846], [10.206, 9.215, 9.103], [9.304, 3.273, 21.958], [1.798, 10.133, 21.339], [7.222, 8.939, 19.731], [9.92, 3.873, 17.767], [6.41, 0.03, 13.706], [1.191, 6.711, 17.97], [3.241, 8.534, 21.788], [1.793, 2.99, 17.736], [7.735, 2.15, 18.141], [6.131, 10.161, 15.678], [9.883, 8.617, 23.603], [5.784, 3.654, 20.645], [1.829, 1.538, 23.264], [3.01, 1.497, 21.601], [1.056, 6.688, 16.028], [4.978, 5.663, 20.721], [0.652, 3.482, 16.053], [4.058, 3.315, 21.754], [8.615, 1.354, 21.753], [0.437, 0.072, 19.612], [1.591, 10.147, 18.092], [6.739, 4.689, 22.498], [5.865, 10.258, 20.724], [4.629, 0.437, 19.298], [9.695, 6.967, 21.717], [7.141, 7.68, 23.529], [5.866, 6.553, 22.577], [1.859, 7.636, 14.548], [9.809, 10.108, 21.463], [1.434, 3.489, 21.464], [1.91, 8.585, 23.418], [6.693, 1.822, 20.938], [10.23, 5.295, 15.216], [0.555, 6.86, 23.178], [1.652, 6.749, 21.479], [1.942, 1.619, 19.917], [6.139, 6.984, 19.466], [2.357, 4.845, 19.643], [1.821, 4.964, 23.487], [3.448, 9.672, 18.275], [10.087, 5.083, 20.102], [6.9, 4.141, 16.202], [8.432, 8.684, 18.02], [4.369, 3.535, 16.183], [8.648, 5.177, 21.719], [7.669, 6.72, 18.229], [0.768, 3.363, 19.479], [7.135, 10.436, 17.552], [0.585, 6.788, 19.735], [2.952, 5.11, 21.779], [0.441, 3.322, 23.158], [2.084, 4.971, 16.164], [8.311, 8.476, 22.124], [9.825, 1.356, 23.446], [3.109, 9.063, 14.979], [7.431, 4.514, 19.81], [9.891, 1.787, 20.107], [7.308, 10.27, 22.122], [3.428, 4.276, 17.761], [9.845, 5.147, 23.499], [4.253, 10.233, 16.458], [5.325, 8.325, 21.341], [7.385, 6.819, 21.143], [2.984, 8.35, 19.834], [3.871, 6.7, 22.839], [4.236, 10.458, 22.026], [9.287, 0.199, 18.178], [10.044, 8.485, 19.327], [7.975, 4.11, 17.882], [5.144, 8.249, 18.129], [3.264, 7.82, 16.784], [0.617, 10.206, 23.052], [8.342, 6.649, 14.674], [1.157, 0.954, 14.414], [5.518, 1.742, 17.945], [8.093, 0.861, 17.941], [7.606, 8.578, 15.95], [4.897, 3.37, 18.907], [1.438, 2.23, 14.784], [8.525, 4.438, 13.801], [9.377, 2.744, 15.248], [5.038, 8.807, 14.456], [5.572, 3.266, 13.768], [8.547, 7.636, 15.597], [4.307, 7.309, 17.515], [4.587, 6.043, 17.899], [9.022, 5.457, 14.556], [9.676, 7.726, 16.396], [8.847, 3.116, 14.083], [6.805, 1.472, 12.635]]}, "structure_after_r2SCAN": {"cell_angstrom": [10.5, 10.5, 29.0], "elements": "O O Si Si Si O O O Si O O Si O O Si O Si O Si Si O O O O O Si O Si O O O O Si O Si Si O O Si O O O O Si O O O O O O Si O O Si O O O O O O Si O Si O Si Si O O O Si Si O O O O O O O Hf O O Hf O Hf O Hf Hf O Hf O Hf Hf O O Hf O O O Hf O O O O O O Hf O O Hf O O Hf O O Hf O Hf O Hf O Hf Hf Hf O Hf O Hf O O O Hf O O O O O O O O O Hf O O Hf O B Li B O O O O O O O B B O B O B Li", "tags": "111000111001100110111010000111100000001000100111101011110011111010111000221111211121221112211211222122211221112111112111122122111212121122111112111111111111111111", "positions_angstrom": [[5.545, -0.038, 11.488], [9.528, 0.842, 10.832], [0.889, 6.629, 11.155], [5.177, 0.056, 7.136], [10.236, 8.836, 7.522], [8.065, 0.122, 8.835], [3.029, 3.484, 12.524], [1.657, 0.157, 10.834], [5.271, 3.0, 15.426], [1.141, 4.42, 7.916], [4.697, 5.555, 5.956], [1.598, 3.602, 11.745], [5.305, 8.08, 12.097], [2.021, 5.082, 5.551], [1.091, 3.98, 6.349], [1.736, 7.966, 11.531], [5.06, 9.46, 12.878], [6.965, 6.523, 7.099], [9.069, 10.045, 9.964], [4.841, 4.808, 9.772], [1.083, 6.415, 9.564], [5.476, 10.496, 8.699], [8.142, 6.819, 9.483], [4.266, 1.364, 6.737], [8.49, 2.088, 7.106], [3.159, 6.142, 6.081], [2.283, 10.496, 5.766], [4.724, 0.002, 10.108], [1.33, 5.203, 11.781], [1.672, 2.784, 10.318], [5.265, 6.253, 10.333], [9.384, 10.019, 6.726], [2.674, 8.983, 6.279], [4.204, 9.258, 6.857], [2.622, 1.268, 6.749], [8.585, 3.684, 6.763], [8.774, 4.814, 7.943], [2.877, 6.382, 7.669], [2.288, 1.358, 9.89], [6.706, 0.15, 6.53], [2.934, 7.616, 5.398], [1.292, 8.655, 7.111], [-0.182, 0.51, 13.304], [8.154, 0.487, 7.257], [1.854, 2.555, 6.171], [8.36, 8.967, 10.956], [3.222, 4.752, 9.613], [1.29, 10.104, 14.837], [5.188, 3.743, 10.996], [9.471, 7.399, 7.329], [4.599, 3.945, 12.542], [7.084, 4.106, 6.172], [7.337, 6.602, 11.916], [9.758, 1.59, 12.256], [8.29, 2.201, 12.71], [3.306, 9.681, 12.728], [10.009, 3.853, 5.916], [5.543, 4.683, 8.319], [3.662, 9.248, 10.142], [9.857, 6.881, 11.538], [8.417, 7.333, 10.978], [4.941, 5.521, 12.829], [2.521, 9.346, 11.295], [2.164, 1.002, 8.309], [5.718, 6.584, 11.855], [2.068, 5.464, 8.732], [0.256, 2.889, 12.328], [3.873, 1.39, 10.182], [5.509, 1.464, 15.86], [8.352, 6.4, 7.962], [6.032, 5.204, 6.846], [10.206, 9.215, 9.103], [8.607, 2.903, 21.836], [1.102, 9.764, 21.217], [6.581, 8.564, 19.68], [9.359, 3.541, 17.62], [6.065, -0.097, 13.789], [0.567, 6.379, 17.866], [2.544, 8.164, 21.666], [1.224, 2.711, 17.605], [7.184, 1.911, 18.078], [5.579, 9.963, 15.707], [9.186, 8.247, 23.481], [5.09, 3.281, 20.537], [1.132, 1.169, 23.142], [2.313, 1.127, 21.479], [0.546, 6.503, 15.917], [4.29, 5.3, 20.605], [0.08, 3.282, 15.928], [3.361, 2.946, 21.632], [7.919, 0.984, 21.632], [-0.228, -0.281, 19.505], [0.91, 9.801, 17.956], [6.043, 4.32, 22.377], [5.169, 9.893, 20.614], [3.909, 0.12, 19.23], [8.998, 6.597, 21.595], [6.445, 7.31, 23.407], [5.169, 6.184, 22.456], [1.441, 7.342, 14.394], [9.112, 9.738, 21.341], [0.737, 3.119, 21.343], [1.213, 8.215, 23.296], [5.996, 1.451, 20.801], [9.685, 5.154, 15.099], [-0.142, 6.49, 23.056], [0.956, 6.379, 21.357], [1.283, 1.258, 19.773], [5.467, 6.61, 19.362], [1.664, 4.524, 19.537], [1.125, 4.594, 23.365], [2.766, 9.363, 18.164], [9.361, 4.71, 19.926], [6.416, 3.914, 16.175], [7.789, 8.381, 17.997], [3.841, 3.442, 16.001], [7.952, 4.807, 21.597], [7.056, 6.364, 18.146], [0.149, 3.011, 19.335], [6.427, 10.207, 17.639], [-0.089, 6.402, 19.608], [2.256, 4.74, 21.657], [-0.256, 2.952, 23.037], [1.508, 4.741, 16.041], [7.615, 8.107, 22.002], [9.128, 0.987, 23.324], [2.676, 8.79, 14.81], [6.73, 4.18, 19.74], [9.246, 1.432, 20.006], [6.612, 9.9, 22.0], [2.825, 3.983, 17.611], [9.148, 4.778, 23.377], [3.651, 9.934, 16.377], [4.629, 7.955, 21.219], [6.689, 6.45, 21.034], [2.319, 8.02, 19.705], [3.174, 6.33, 22.717], [3.54, 10.088, 21.904], [8.637, -0.12, 18.082], [9.406, 8.135, 19.238], [7.444, 3.897, 17.858], [4.531, 7.961, 18.037], [2.651, 7.529, 16.679], [-0.08, 9.837, 22.93], [7.778, 6.526, 14.608], [0.703, 0.713, 14.354], [4.92, 1.407, 17.906], [7.459, 0.604, 17.925], [7.073, 8.407, 15.954], [4.228, 3.028, 18.779], [0.992, 1.933, 14.854], [8.006, 4.378, 13.624], [8.862, 2.616, 14.99], [4.654, 8.616, 14.402], [5.321, 3.078, 13.736], [8.024, 7.484, 15.546], [3.686, 7.029, 17.431], [3.946, 5.763, 17.833], [8.484, 5.356, 14.443], [9.156, 7.544, 16.317], [8.388, 3.067, 13.832], [6.526, 1.292, 12.618]]}, "run_times": ["melt and quench of 2 cells with the learned potential PET-MAD, 64 runs (162 atoms): 2,270 to 5,914 s each on 4 vCPUs (AMD EPYC, Intel Xeon).", "r²SCAN relaxation, 128 runs (162 atoms): 100 to 643 s each on 16 vCPUs (AMD EPYC, Intel Xeon).", "HSE06 single point, 4 runs (162 atoms): 391 to 588 s each on 16 vCPUs (AMD EPYC)."]}